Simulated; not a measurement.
{"formula": "PbZrO3", "space_group": "Pm-3m", "property": "vacancy", "of": {"defect": "Pb vacancy", "charge": 0}, "method": {"name": "r²SCAN supercell, relaxed in a fixed cell", "program": "dft", "known_error": "In 25 pure metals the vacancy's energy was 0.3 eV from the measured one on average and up to 1.1 eV off, and five vacancies other than O's in compounds with a gap were 0.2 to 1.1 eV too low; no alloy or metallic compound was checked, and of magnetic compounds only two oxides, whose O vacancies were 0.3 and 0.9 eV too high."}, "notes": ["Only the neutral defect was calculated, though in a crystal with a gap a charged one may cost less.", "The values leave out spin–orbit coupling.", "The remaining notes are on the crystal's structure and ground state.", "The gap in r²SCAN is typically 20 to 30% too narrow, by our tests.", "With spin–orbit coupling a gap in r²SCAN is usually too narrow, so it needn't be nearer the real one than the gap without."], "caution": "The crystal's structure or ground state is in some doubt; see the notes after the results.", "values": {"formation_energy_with_its_atom_put_in_its_element_eV": null, "element_as": null, "change_of_net_moment_muB": null}, "structure": {"cell": {"a": 4.16}, "sites": [["Pb", "1a", 0, 0, 0], ["Zr", "1b", 0.5, 0.5, 0.5], ["O", "3c", 0, 0.5, 0.5]], "relaxed_in": "r²SCAN", "starting_structure": "a calculated one from the Materials Project"}, "ground_state": {"method": "r²SCAN", "program": "dft", "energy_above_hull_meV_per_atom": 92, "magnetic_order": "none"}, "notes_on_the_results": {"notes": ["Its energy isn't settled. The crystal itself has a lower form, into which the defect lets it relax. With the atom put back, the supercell of 60 atoms relaxes to 27 meV per atom under the crystal, or 1.62 eV in all. There Pb has moved furthest, by 0.47 Å, and to within 0.1 Å the space group is C2/m. In a supercell of 60 atoms that repeats every 10.2 Å, the calculation gave 2.77 eV for the vacancy, against fcc Pb (space group Fm-3m). That is after 1.12 eV was taken off, by an estimate, for electrons or holes that crowd the bands. The vacancy is set against the supercell relaxed without it, which lies 1.62 eV under the undistorted crystal. A lone vacancy's energy in this crystal may be very different, so nothing here counts as a value. A learned potential (PET-OMat) finds the crystal itself ready to distort, as DFT does, so DFT started from the undistorted crystal. There was no general search for other minima, and one may be lower. A further starting structure for DFT had a new bond between two of the vacancy's anions. That gave no clearly lower form.", "The remaining notes are on the crystal's structure and ground state.", "Another structure of this formula, a measured one (COD 2003071) in space group Pbam, lies 58 meV per atom below the crystal."]}, "run_times": {"this_property": ["The learned potential PET-OMat, relaxations of a supercell with a vacancy (59 atoms, 1 defect position): 33 s on 16 vCPUs (AMD EPYC).", "r²SCAN relaxation in a fixed cell, 3 runs (8 k-points): from 22 s (60 atoms, 6 steps) to 2.1 min (59 atoms, 14 steps) on 16 vCPUs, summing to 3.1 min.", "r²SCAN single point, 7 runs: from 18 s (60 atoms, 3×3×3 k-mesh) to 98 s (59 atoms, 8 k-points, spin-polarised) on 16 vCPUs, summing to 4.5 min.", "r²SCAN single point, 2 runs (5 atoms): 5 s (96 k-points) and 8 s (324 k-points) on 4 vCPUs (AMD EPYC).", "Together these used 2.2 vCPU-hours.", "Its runs, timed or not, include those on the perfect crystal, but not any shared ones behind its element's energy."]}}